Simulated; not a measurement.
{"formula": "Rb2NbI2Cl4", "space_group": "Fmmm", "property": "altermagnetism and spin splitting", "method": {"name": "r²SCAN+rVV10", "program": "dft", "known_error": "Its classing of a given order agreed with a second analysis for all 137 antiferromagnets in our tests, so it is as sure as the calculated order and structure."}, "notes": ["The values leave out spin–orbit coupling.", "The remaining notes are on the crystal's structure and ground state.", "Without a U, the gap in r²SCAN+rVV10 of a compound with moments on an open d shell can be several times too narrow.", "r²SCAN+rVV10 can choose the wrong magnetic order, or give one to a crystal that really has none."], "structure": {"cell": {"a": 10.074, "b": 10.865, "c": 10.748}, "sites": [["Rb", "8f", 0.25, 0.25, 0.25], ["Nb", "4a", 0, 0, 0], ["I", "8i", 0, 0, 0.2632], ["Cl", "8g", 0.2354, 0, 0], ["Cl", "8h", 0, 0.2255, 0]], "relaxed_in": "r²SCAN+rVV10", "starting_structure": "a calculated one, made by putting other elements into a structure from the Materials Project or the Crystallography Open Database and relaxing it with the learned potential PET-OMat"}, "values": {"is_altermagnet": false, "largest_spin_moment_within_a_sphere_μB": 0.61}, "ground_state": {"method": "r²SCAN+rVV10", "program": "dft", "energy_above_hull_meV_per_atom": 17, "magnetic_order": "antiferromagnetic"}, "notes_on_the_results": {"notes": ["In the calculated order, spins are parallel out to 7.37 Å, and opposed in all of the Nb–Nb pairs at 7.41 Å and in all at 7.64 Å. The real crystal's pattern can be another.", "It isn't an altermagnet, since a translation takes one spin's atoms to the other's, which makes the two spins' bands the same at every k-point. None of the orders that were searched is one."]}}